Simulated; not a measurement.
{"formula": "Ag2InBS4", "space_group": "I-4", "property": "doping limits", "method": {"name": "r²SCAN supercells of the charged native defects, at one k-point, corrected for their size, and set against HSE06's band edges", "program": "VASP 6.6.1, with our DFT code for the band edges and the permittivity, and pydefect 0.10.1 for the correction", "known_error": "Where two crystals' limits differed by 0.75 eV or more, the one with the lower value had reached the higher measured carrier density in 26 of 26 p-type pairs, mostly against three oxides, and 36 of 47 n-type ones, and in wide gaps the limits can be too hopeful by 0.7 eV or more."}, "notes": ["A limit is the Fermi level at which the first of these native defects costs nothing, and says nothing of whether a dopant dissolves or is shallow.", "The remaining notes are on the crystal's structure and ground state.", "r²SCAN puts Cu's and Ag's filled d levels too high, so such a compound's gap is typically 0.6 to 1.1 eV too narrow, and can close."], "structure": {"cell": {"a": 5.657, "c": 10.108}, "sites": [["Ag", "2a", 0, 0, 0], ["Ag", "2c", 0, 0.5, 0.25], ["In", "2b", 0, 0, 0.5], ["B", "2d", 0, 0.5, 0.75], ["S", "8g", 0.1993, 0.2954, 0.6437]], "relaxed_in": "r²SCAN", "starting_structure": "a calculated one, made by putting other elements into a structure from the Materials Project or the Crystallography Open Database and relaxing it with the learned potential PET-OMat"}, "values": {"host_band_gap_eV": 2.15, "p_type_limit_above_valence_band_eV": 0.08, "n_type_limit_below_conduction_band_eV": 0.87, "growth_for_these_limits": "the best for each doping"}, "ground_state": {"method": "r²SCAN", "program": "our DFT code", "energy_above_hull_meV_per_atom": 23, "magnetic_order": "none"}, "notes_on_the_results": {"notes": ["The limits are from vacancies of Ag, In, B and S; the vacancy of a whole BS₄ ion; interstitial Ag, In, B and S; the antisites S on Ag, S on B, S on In, Ag on S, B on S, In on S, In on Ag and Ag on In. Net charges are in brackets, with any spin. With its electrons paired, each is taken at its usual charges, or, if it has none, at growing charges of both signs, up to one that is too great for it, and beyond 4 only as far as its ions' full charges lead. Unpaired electrons are tried where one of those states has a level for them. A listed state needn't be the defect's stable one anywhere in the gap, and at a high charge may include carriers that the host traps beside it. No molecular ion was calculated as an interstitial. The supercell has 48 atoms, and its images lie 10.3 Å apart. There, at one mean-value k-point, away from Γ, VASP relaxed 81 defect structures with PBEsol, and then, with r²SCAN, each defect's best at each charge that it held. A relaxation stops, often at its first step in the second functional, once it is predicted to gain under 4 meV more in the first or 8 meV in the second, and that gain is counted. One that runs out of steps may have up to 50 meV left. The size correction (after Kumagai and Oba) uses a static permittivity of 9.6 to 10.1 by axis.", "Aligned by the mean electrostatic potential, HSE06's valence-band top lies 0.50 eV below r²SCAN's, and its conduction-band bottom 0.19 eV above r²SCAN's, whose gap is 1.46 eV with the supercell's settings. The chemical potentials are bounded by the crystal's competing phases, calculated in our DFT code with r²SCAN at 0 K. Any lower form of its own formula is ignored. These energies put the crystal 23 meV per atom above its competing phases of other formulas, which is within the functional's error, so it is taken as level with them, which narrows the chemical potentials' range or fixes them.", "p-type limit: 0.08 eV, counted from the valence-band top into the gap. With the Fermi level there, In on Ag (2+) costs nothing. By HSE06's edges that is too near the edge to tell whether p-type doping is hindered. This is with chemical potentials, counted from the elements at 0 K, of −0.11 eV for Ag, −1.83 eV for In, −1.01 eV for B and −0.18 eV for S, in equilibrium with solid AgBS₂ (structure by analogy), solid AgInS₂ from the Materials Project, solid BS₂ and solid Ag₃BS₃ (structure by analogy). The limit depends on how stable solid AgBS₂ and solid Ag₃BS₃ really are, for which only a predicted structure was used.", "In that growth, with the Fermi level at the valence-band top, the formation energies, in the order in which the donors would pin it, are −0.15 eV for In on Ag (2+), 0.23 eV for interstitial Ag (+), 0.56 eV for the S vacancy (2+), 1.57 eV for interstitial In (3+), 1.99 eV for interstitial B (3+), 2.11 eV for In on S (3+), 1.82 eV for interstitial In (2+, spin 1/2), 4.72 eV for the BS₄ vacancy (5+), 1.00 eV for S on Ag (+), 1.02 eV for Ag on S (+), 2.23 eV for interstitial B (2+, spin 1/2), 2.54 eV for In on S (2+, spin 1/2), 1.42 eV for In on Ag (+, spin 1/2), 4.35 eV for B on S (3+), 3.73 eV for B on S (2+, spin 1/2), 1.98 eV for the S vacancy (+, spin 1/2), 2.23 eV for S on B (+), 2.39 eV for interstitial In (+), 2.60 eV for S on In (+), 3.12 eV for In on S (+) and 3.87 eV for B on S (+). Where a defect costs more at a greater charge, by these energies it never takes that charge with the Fermi level in the gap. For the BS₄ vacancy (4+) there is only a rough estimate from PBEsol, by which it would pin the Fermi level later. In on Ag (2+) has 4 S at 2.52 Å, where Ag had 4 S at 2.52 Å.", "n-type limit: 0.87 eV, counted from the conduction-band bottom into the gap. With the Fermi level there, the Ag vacancy (−) costs nothing. This is with chemical potentials, counted from the elements at 0 K, of 0.00 eV for Ag, −1.50 eV for In, −0.68 eV for B and −0.40 eV for S, in equilibrium with elemental Ag, solid AgBS₂ (structure by analogy), solid AgInS₂ from the Materials Project and solid Ag₃BS₃ (structure by analogy).", "In that growth, with the Fermi level at the conduction-band bottom, the formation energies, in the order in which the acceptors would pin it, are −0.87 eV for the Ag vacancy (−), −1.23 eV for Ag on In (2−), −0.34 eV for Ag on In (−, spin 1/2), −0.79 eV for the In vacancy (3−), −0.12 eV for the B vacancy (3−), 0.38 eV for the In vacancy (2−, spin 1/2), 0.46 eV for the B vacancy (2−, spin 1/2), 1.02 eV for the S vacancy (2−), 1.70 eV for interstitial S (2−), 2.97 eV for B on S (3−), 2.84 eV for B on S (2−, spin 1/2), 1.47 eV for the S vacancy (−, spin 1/2), 2.14 eV for interstitial S (−, spin 1/2), 2.46 eV for Ag on S (−), 3.03 eV for B on S (−) and 4.05 eV for In on S (−). Where a defect costs more at a greater charge, by these energies it never takes that charge with the Fermi level in the gap. For a lower form of interstitial S (2−), Ag on S (3−), B on S (4−), a lower form of In on S (−), In on S (3−) and In on S (2−) there is only a rough estimate from PBEsol, by which each would pin the Fermi level later. Around the Ag vacancy (−), its 4 nearest S (at first 2.62 Å away) move about 0.1 Å inwards.", "S on Ag (3+), S on Ag (2+), S on B (3+), S on B (2+), S on In (3+), S on In (2+), Ag on S (3+), Ag on S (2+), B on S (5+), B on S (4+), In on S (5+) and In on S (4+) are left out, since each doesn't hold that charge here, and takes electrons from the valence band or from distant atoms. Whether a defect holds a charge was tested only in PBEsol or r²SCAN, so a state that is left out might be held with the Fermi level between r²SCAN's band edge and HSE06's. The p-type limit lies beyond r²SCAN's own band edge, so such a state could pin the Fermi level sooner. A hole or an electron in a wide orbital that is made of a band's own states is taken to move with that band's edge from r²SCAN to HSE06. The formation energies above include that change, which is 1.00 eV for S on In (+), 1.00 eV for B on S (3+), 0.50 eV for B on S (2+, spin 1/2) and 0.50 eV for the In vacancy (2−, spin 1/2)."]}, "run_times": {"this_property": ["Our DFT code, r²SCAN single point (8 atoms, 4×4×4 k-mesh): 4 s on 4 vCPUs (AMD EPYC 9R45).", "Our DFT code, HSE06 single point with band energies (8 atoms, 5×5×5 k-mesh, bands at 2 k-points): 61 s on 16 vCPUs (AMD EPYC).", "Our DFT code, r²SCAN single point with band energies (8 atoms, 5×5×5 k-mesh, bands at 4 k-points): 8 s on 4 vCPUs (AMD EPYC).", "Our DFT code, r²SCAN DFPT Γ-point phonons, permittivity and Born charges with their ground state (8 atoms, 5×5×5 k-mesh, further k-points of its own for the field's response): 37 s on 16 vCPUs (AMD EPYC).", "pydefect, finite-size charge corrections, 118 runs: 2 to 4 s each on 4 vCPUs, summing to 4.7 min.", "Its runs, timed or not, include those on the perfect crystal, and any on an element, but not those behind its hull of competing phases."]}}